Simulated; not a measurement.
{"formula": "YNi2As2", "space_group": "P4/nmm", "property": "plasma frequency and Fermi velocity", "method": {"name": "r²SCAN", "program": "The DFT code and BoltzTraP2 26.3.1", "known_error": "In our tests on 28 metals, its plasma frequencies missed the measured ones by 13% in the median and were mostly too high, most of all in the magnets Fe and FeSn, at 1.7 and 2.6 times the measured."}, "notes": ["BoltzTraP2 interpolated the bands from 798 irreducible k-points. The sums over the Fermi surface are at 300 K, without spin–orbit coupling. The plasma frequency is Drude's, unscreened. All electrons are taken to have one mean free path λ, which isn't calculated. Correlations that make electrons heavier are left out."], "caution": "The crystal's structure or ground state is in some doubt; see the notes after the results.", "values": {"plasma_frequency_eV": 3.9, "rms_fermi_velocity_1e5_m_per_s": 5.3, "resistivity_times_mean_free_path_1e-16_ohm_m2": 18.0, "lowest_plasma_frequency_eV": 3.09, "highest_plasma_frequency_eV": 4.25, "resistivity_times_mean_free_path_along_best_axis_1e-16_ohm_m2": 14.8, "resistivity_times_mean_free_path_along_worst_axis_1e-16_ohm_m2": 31.7}, "structure": {"origin_choice": 2, "cell": {"a": 4.133, "c": 9.3}, "sites": [["Y", "2c", 0.25, 0.25, 0.2473], ["Ni", "2a", 0.75, 0.25, 0], ["Ni", "2c", 0.25, 0.25, 0.6204], ["As", "2b", 0.75, 0.25, 0.5], ["As", "2c", 0.25, 0.25, 0.87]], "relaxed_in": "r²SCAN", "starting_structure": "a calculated one from the Open Quantum Materials Database"}, "ground_state": {"method": "r²SCAN", "program": "dft", "energy_above_hull_meV_per_atom": 47, "magnetic_order": "none"}, "notes_on_the_results": {"notes": ["The plasma frequency is 4.25 eV in the ab plane and 3.09 along c, with a root mean square of 3.90. On their own k-mesh, these sums have 0.33 states per eV and atom at the Fermi level.", "The resistivity times λ is 14.8 × 10⁻¹⁶ Ω m² in the ab plane and 31.7 along c, with a harmonic mean of 18.0.", "The remaining notes are on the crystal's structure and ground state.", "Learned potentials relaxed some other structures of this formula and put them higher, and DFT didn't calculate them, so one may still be lower."]}, "run_times": {"this_property": ["r²SCAN single point with band energies (10 atoms, 294 k-points, bands at 60 k-points): 19 s on 4 vCPUs (AMD EPYC).", "r²SCAN single point with band energies, 6 runs (10 atoms, 294 k-points): from 9 s (bands at 126 k-points) to 22 s (bands at 798 k-points) on 16 vCPUs (AMD EPYC), summing to 1.7 min.", "BoltzTraP2, band interpolation and Boltzmann transport, 4 runs (10 atoms, 6 bands): from 4 s (60 irreducible k-points) to 7 s (798 irreducible k-points) on 4 vCPUs (Intel Xeon), summing to 20 s.", "Together these used 30 vCPU-minutes."]}}